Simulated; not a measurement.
{"defect": "interstitial F", "place": "1.9 Å into the amorphous InGaZn₄O₇ from interface 1, amorphous InGaZn₄O₇ under amorphous HfO₂", "stack": "amorphous HfO₂ on amorphous InGaZn₄O₇", "series": ["interstitial F in a stack of amorphous HfO₂ on amorphous InGaZn₄O₇, by its depth at interface 1, amorphous InGaZn₄O₇ under amorphous HfO₂"], "model": "The clean cell has 263 atoms and is 11.0 × 11.0 Å in the plane. It repeats 14 Å of amorphous InGaZn₄O₇ and 12 Å of amorphous HfO₂, with no vacuum. The periodic stack has 14 Å of amorphous InGaZn₄O₇ and 12 Å of amorphous HfO₂, with two abrupt interfaces and no hydrogen. Both glasses were melted and quenched together, with walls to keep their cations from mixing, on the learned potential NEP89, and then annealed on the learned potential PET-MAD, while a restraint kept the layers from polarising along the normal. This one was chosen from 10 that r²SCAN relaxed, by their energies, gaps, built-in fields and odd coordinations. r²SCAN aged it by keeping whichever of 560 local disturbances lowered it, and relaxed its atoms and its period at a fixed area. It is one model of many possible local structures.", "method": "Plane-wave PAW DFT in our DFT code, with waves that fade out about a cutoff of 510 eV and end at 561, the one k-point (¼, ¼, ¼) and 0.01 eV of Gaussian smearing. The meta-GGA r²SCAN and the screened hybrid HSE06 each relaxed all the atoms, at a fixed lattice. The learned potential PET-MAD, which knows no charge, relaxed 76 starts near this site and proposed 32 forms. Rough neutral single points, and then the relaxed states' orbitals, suggested which charges could be stable with the Fermi level between about 0.0 and 2.7 eV on HSE06's scale below. No charge past ±4 was tried, nor past ±2 in a cell that differs from the clean one only by an O atom or an added H. r²SCAN relaxed the likeliest forms, and some that were built by rule, with the charge +1, 0 or −1. In each charge that it held, it also relaxed any new form among the lowest two that another learned potential found from those forms and 32 or more distortions. That search had two rounds, whose starts and forms are counted together, repeats included. The second had more and other distortions, and handed up to twice as many forms to r²SCAN. HSE06 relaxed the lowest of them and further starts, with the charge −1. Each charge's lowest state was then solved again, in every functional, with a free spin and a search for lower electronic states. A charge counts only if it stays at the defect. Its periodic images are removed by this study's own solution of Komsa and Pasquarello's model, with a Gaussian charge and a fitted dipole between layers of calculated permittivity, lined up at the far atoms. As a check, HSE06 relaxed each state again in a cell of twice the area, without that search. A layer's band edges are calculated apart, in the same functional on a k-mesh, and lined up by the potential at its inner atoms. They are the bulk material's, and lack a thin layer's confinement, though a monolayer's are those of the lone sheet. A crystal's have r²SCAN's shift from spin–orbit coupling, which nothing else has, and a glass's lie in the tails of its bands. No energy has vibrations or temperature.", "known_errors": "Against 10 measured levels of dangling bonds at Si and SiC under SiO₂, HSE06 was 0.58 eV off on average (28% of the gap). That failed our check, as it did no better between like cases than predicting no change. On Si its +1/0 levels were on average 0.31 eV too low (28%), and its 0/−1 levels 0.13 eV too high (12%). On SiC those of a C adatom over a second-layer C, which may not be the measured centre, were 2.01 eV too high (62%). Against 46 measured levels of main-group defects in bulk crystals, placed in the middle of such stacks' channels, HSE06 gave a value for 43, and was 0.13 eV off on average (7% of the gap). That missed our marks, but beat predicting no change between like cases. Against 24 measured levels of transition metals placed likewise, HSE06 was 0.18 eV off on average (13% of the gap). That passed our check. Against 9 measured levels in insulators, which are less surely assigned, HSE06 gave a value for 7, and was 0.54 eV off on average (8% of the insulator's calculated gap), mostly too low. That missed our marks, but beat predicting no change between like cases. Against 36 measured valence offsets at insulators, HSE06 was 0.73 eV off on average (36% of their size), mostly too low. That missed our marks, but beat predicting no change between like cases. HSE06's isotropic hyperfine couplings were a median of 22% from 9 measured ones. That missed our marks, but beat predicting no change between like cases. A 4×4 k-mesh moved r²SCAN's formation energies of seven defects by up to 0.03 eV (about 1%) in a stack on Si that is 12 Å wide, and a Si vacancy's by 0.18 eV (about 5%) in one of 11 Å. The search for forms had one round unless the method says two, and it can miss a lower one, above all in a glass. After one round, a harder search put some charge over 0.1 eV lower in r²SCAN in 18 of 70 random defects, by 0.55 eV on average (19% of those formation energies) and up to 1.3. After two, a third round did so in 8 of 50 others, by 0.47 eV on average (23% of those formation energies) and up to 1.0. A state with fewer than two unpaired electrons had our DFT code's light search for lower electronic states, and its standard one lowered none of 180 such states. In 139 defects, VASP's r²SCAN levels on the same structures differed by 0.02 eV on average (0.8% of the first layer's HSE06 gap).", "notes": ["In HSE06 these atoms have left their sites in the clean stack, by up to 2.1 Å: in charge −1, O68 and O97. The energies and levels of such a charge include that rearrangement.", "In HSE06's charge −1 the stack has rebonded well beyond the defect, and an atom over 5 Å away has moved by over 1 Å. Its energy and levels include that rearrangement.", "In HSE06's charge −1 the added atom has pushed one of the stack's own over 2 Å away. The place given is the added atom's, and the trap may lie several Å from it.", "Other charges were tried only in r²SCAN, which gave none that HSE06 took up. This cell can't show a shallow level.", "In HSE06 the valence band of amorphous HfO₂ reaches into the gap of amorphous InGaZn₄O₇, to 0.30 eV, so a level or a Fermi level under that lies in that band."], "conventions": "Edges, levels and orbitals count from each functional's own valence edge of amorphous InGaZn₄O₇, where that layer comes nearest to the defect. A formation energy has the Fermi level there, and exchanges atoms with F₂ molecules. Atoms keep their numbers in the clean stack. The near atoms' places count from the defect's centre, with z across the layers. Each is at its periodic image nearest that, so a bond may cross the cell's edge. An IAO charge is an atom's charge in our DFT code's intrinsic atomic orbitals.", "band_edges_eV": {"HSE06": {"amorphous InGaZn₄O₇": {"valence": 0.0, "conduction": 2.47}, "amorphous HfO₂": {"valence": 0.3, "conduction": 5.85}}, "HISS": {"amorphous InGaZn₄O₇": {"valence": 0.0, "conduction": 3.4}, "amorphous HfO₂": {"valence": 0.34, "conduction": 6.7}}, "TASK": {"amorphous InGaZn₄O₇": {"valence": 0.0, "conduction": 2.25}, "amorphous HfO₂": {"valence": 0.11, "conduction": 5.43}}, "r²SCAN": {"amorphous InGaZn₄O₇": {"valence": 0.0, "conduction": 1.32}, "amorphous HfO₂": {"valence": 0.16, "conduction": 4.6}}}, "lowest held charges as the Fermi level rises through the gap of amorphous InGaZn₄O₇": {"HSE06": ["−1"], "HISS": ["−1"], "TASK": ["−1"], "r²SCAN": ["−1"]}, "charge_states": [{"charge": "−1", "formation_energy_eV": {"HSE06": 0.03, "HISS": 0.23, "r²SCAN": -1.07}, "in_HSE06": {"net_spin_moment_mu_B": 0, "atoms": [{"atom": "F264", "bonds_angstrom": {"Zn29": 2.002, "Zn24": 2.04}, "bond_angles_degrees": [112.8], "iao_charge": -0.76}, {"atom": "Ga9", "bonds_angstrom": {"O92": 1.826, "O91": 1.842, "O83": 1.872, "O122": 1.88}, "bond_angles_degrees": [98.6, 100.8, 104.7, 112.4, 113.2, 123.1], "iao_charge": 0.98, "iao_charge_in_the_clean_stack": 0.96}, {"atom": "O241", "bonds_angstrom": {"Zn32": 2.075, "Hf167": 2.076, "Hf169": 2.126}, "bond_angles_degrees": [94.0, 109.2, 142.1], "iao_charge": -0.93, "iao_charge_in_the_clean_stack": -0.92}, {"atom": "Zn24", "bonds_angstrom": {"O84": 1.994, "O129": 2.036, "F264": 2.04, "O236": 2.057, "O78": 2.111}, "iao_charge": 1.52, "iao_charge_in_the_clean_stack": 1.5}, {"atom": "O68", "bonds_angstrom": {"Zn36": 1.89, "Zn48": 2.003, "Zn33": 2.008, "In20": 2.132}, "bond_angles_degrees": [97.6, 100.8, 103.6, 104.4, 117.6, 129.9], "iao_charge": -1.21, "iao_charge_in_the_clean_stack": -1.2}, {"atom": "Zn29", "bonds_angstrom": {"O191": 1.956, "O116": 1.999, "F264": 2.002, "O243": 2.094}, "bond_angles_degrees": [80.0, 81.6, 87.8, 111.9, 113.0, 130.8], "iao_charge": 1.51, "iao_charge_in_the_clean_stack": 1.49}, {"atom": "Zn33", "bonds_angstrom": {"O97": 1.993, "O68": 2.008, "O116": 2.059, "O95": 2.102}, "bond_angles_degrees": [87.5, 89.1, 95.7, 120.8, 124.6, 136.9], "iao_charge": 1.48, "iao_charge_in_the_clean_stack": 1.47}, {"atom": "O261", "bonds_angstrom": {"In22": 2.061, "In20": 2.114, "In16": 2.183}, "bond_angles_degrees": [90.0, 124.3, 134.8], "iao_charge": -0.92, "iao_charge_in_the_clean_stack": -0.97}], "new_bonds_angstrom": {"Ga3–O67": 2.13, "Zn24–O78": 2.11, "Zn24–F264": 2.04, "Zn29–F264": 2.0, "Zn33–O68": 2.01, "Zn48–O68": 2.0, "Zn50–O111": 1.95, "Zn53–O97": 2.18, "Zn64–O97": 1.91}, "broken_bonds_angstrom": {"Ga9–O241": 2.64, "Zn24–O68": 4.59, "Zn29–O68": 3.25, "Zn33–O261": 2.52, "Zn36–O97": 3.14, "Zn48–O97": 3.09, "Zn50–O104": 2.33, "Zn64–O111": 2.8}, "largest_move_of_a_host_atom_angstrom": {"within 5 Å": 2.1, "beyond": 1.54}, "included_correction_for_periodic_images_eV": 0.02, "near_atoms_angstrom": {"F264": [0.0, 0.0, 0.0], "Zn29": [1.56, 0.27, 1.23], "Zn24": [-1.73, 0.79, 0.73], "Zn36": [0.75, -2.28, -0.01], "O68": [1.57, -1.47, -1.52], "O122": [1.8, 1.91, -0.51], "O243": [0.95, -1.62, 1.91], "O84": [-2.58, -0.21, -0.76], "In20": [1.5, 0.54, -2.2], "O129": [-0.65, 2.44, 1.26], "O230": [-1.28, 2.2, -1.59], "Zn28": [0.15, 2.99, -0.4], "Zn35": [-2.2, -2.13, -0.71], "O236": [-2.16, -0.53, 2.25], "O220": [-0.99, -2.98, 0.53], "O191": [1.01, 0.98, 2.96], "O116": [3.16, -0.82, 0.71], "Zn33": [3.51, -1.76, -1.09], "O78": [-3.42, 1.87, 1.41], "Hf167": [0.51, 2.95, 2.91], "Zn48": [1.32, -2.36, -3.29], "O261": [3.53, 0.19, -2.69], "Ga9": [3.25, 3.05, -0.15], "O241": [2.46, 3.4, 2.34], "O97": [3.23, -3.72, -1.28], "O91": [4.57, 2.24, 0.85], "O92": [2.73, 4.78, 0.1], "O83": [4.17, 3.18, -1.77], "O95": [5.34, -1.7, -2.12], "In22": [4.91, 1.67, -3.06], "Zn32": [2.07, 5.43, 2.09], "Hf169": [4.48, 3.15, 2.94], "In16": [4.56, -1.13, -4.09]}}, "change of HSE06's formation energy in a cell of twice the area, eV": 0.04, "higher_forms_without_the_electronic_search": {"HSE06": [{"eV_higher": 0.09, "net_spin_moment_mu_B": 0, "new_bonds_angstrom": {"Ga3–O67": 2.16, "Zn35–F264": 2.02, "Zn36–F264": 2.04, "Zn59–O122": 2.18, "Zn62–O76": 2.14, "Hf158–O210": 2.31}, "broken_bonds_angstrom": {"Zn37–O210": 3.08}}], "r²SCAN": [{"eV_higher": 0.08, "net_spin_moment_mu_B": 0, "new_bonds_angstrom": {"Zn35–F264": 2.08, "Zn36–F264": 2.1, "Zn39–F264": 2.1, "Zn59–O122": 2.21, "Zn62–O76": 2.14}}, {"eV_higher": 0.23, "net_spin_moment_mu_B": 0, "new_bonds_angstrom": {"In20–F264": 2.15, "Zn47–F264": 2.11}}]}}], "charges_tried_and_not_held": {"r²SCAN": {"+1": "a hole lay in the stack's own filled states, wholly or in part", "0": "the charge or a change of bonds went elsewhere in the stack"}}, "agreement_of_the_functionals": {"formation_energies_of_one_sign": "0 of 1"}, "run_times": ["r²SCAN relaxation in our DFT code (263 atoms): 108 s on 16 vCPUs (AMD EPYC).", "search of the defect's forms with the learned potential PET-MAD, 2 runs (264 atoms): 335 to 465 s each on 16 vCPUs (AMD EPYC, Intel Xeon).", "r²SCAN single point with a search for lower states in our DFT code (263 atoms): 173 s on 32 vCPUs (AMD EPYC).", "r²SCAN rough single points on the proposed forms in our DFT code, 8 runs (264 atoms): 185 to 358 s each on 16 vCPUs (AMD EPYC, AMD EPYC 9755, Intel Xeon).", "r²SCAN relaxation in our DFT code, 17 runs (263 to 264 atoms): 15 to 51 s each on one H100.", "relaxations with a learned potential, and not DFT, 2 runs (264 atoms): 6 to 15 s each on one shared H100.", "r²SCAN single point with a search for lower states in our DFT code (264 atoms): 19 s on one H100.", "HSE06 relaxation in our DFT code, 2 runs (263 to 526 atoms): 42 to 44 s each on one H200.", "HSE06 single point with a search for lower states in our DFT code (263 atoms): 1,211 s on 32 vCPUs (AMD EPYC).", "HSE06 relaxation in our DFT code, 3 runs (264 to 527 atoms): 24 to 81 s each on one H100.", "HSE06 single point with a search for lower states in our DFT code (264 atoms): 68 s on one H100.", "HISS single point with a search for lower states in our DFT code (264 atoms): 93 s on one H100.", "HISS single point with a search for lower states in our DFT code (263 atoms): 1,617 s on 32 vCPUs (AMD EPYC).", "TASK single point with a search for lower states in our DFT code (264 atoms): 20 s on one H100.", "TASK single point with a search for lower states in our DFT code (263 atoms): 174 s on 32 vCPUs (AMD EPYC)."]}